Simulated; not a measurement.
{"property": "adsorption energy beyond DFT", "adsorbate": "EtOH", "adsorbate_name": "ethanol", "adsorbate_formula": "C2H6O", "surface": "Ru(0001), with a full layer of H in fcc hollows", "series": ["Adsorption of water and the alcohols, ROH, on Ru(0001), with a full layer of H in fcc hollows, changing the group R", "Adsorption of ethyl compounds, EtX, on Ru(0001), with a full layer of H in fcc hollows, changing the head group X", "Adsorption of EtOH on Ru(0001), changing how the surface is ended"], "definition": "The energy of the slab with one adsorbate, less those of the relaxed clean slab and the free adsorbate, so that a negative one means binding. It has no zero-point, thermal or spin–orbit term.", "slab": "The slab was cut from the bulk crystal, with 4 atomic layers. The lowest 2 are held at the bulk's places. Its cell has 64 Ru and 16 H, and one adsorbate on one side, which is 0.99 per nm².", "structures": "A value beyond DFT is from single points on r²SCAN+rVV10's lattice and structures, and not at its own minimum. The structure with the adsorbate is the lowest found in which it stays whole, from poses that learned potentials proposed. No atom of it is within bonding distance of the surface, and it has no ordinary hydrogen bond.", "methods": {"RPA": "Exact exchange and the RPA's correlation on PBEsol's orbitals, with PAW, cutoffs of 570 eV for the orbitals and 200 eV for the response, and the DFT code's own corrections for that cutoff and for the mesh. It takes the whole slab, without spin, in a cell 24 Å high, with a shifted 2×2 mesh, and the free adsorbate in a box. The slab has Fermi–Dirac smearing of 0.1 eV.", "the functionals": "Plane-wave PAW DFT, with a dipole correction and Gaussian smearing of 0.2 eV, extrapolated to none. r²SCAN+rVV10 relaxed the slabs at a cutoff of 570 eV with a shifted 2×2 mesh, and their energies are single points with a shifted 3×3 mesh. rev-vdW-DF2 and vdW-DF2 each relaxed the lowest structure and its references again, with no search of its own (so a looser form may be lower in it) and with the slab scaled to its own lattice, at 510 eV (570 for vdW-DF2). The free adsorbate is in a box, at Γ with 0.01 eV of smearing, relaxed from a conformer that the learned potential OrbMol chose. The DFT code's cutoffs are the middle of a smooth edge, and its single points have its search for lower electronic states. The slab's runs have no spin."}, "known_errors": {"beyond DFT": "This sort of face and adsorbate is unchecked against measurements. Against 16 measured energies of NH₃ and small organic molecules on Cu, Ag, Au and Pt, RPA erred by 0.12 eV (18%) on average, and missed our marks for changes between like cases; r²SCAN+rVV10 erred by 0.22 eV (31%) in the same cases. In tests of convergence alone, a finer mesh or a higher response cutoff moved the RPA by 0.01 eV (1%) on average.", "the functionals": "This sort of face wasn't checked against measurements. On others r²SCAN+rVV10 mostly bound small adsorbates too strongly, with mean errors of 23% for atoms, radicals and CO on bare metals, 31% for other molecules there and 41% on bare conducting compounds. Against the RPA on its own structures, on Cu, Ru, Mo and TiN, r²SCAN+rVV10 bound molecules more strongly by 0.42 eV on average (44%, in 38 cases), and atoms and radicals by 0.45 eV (12%, in 17). rev-vdW-DF2 did so by 21% and 13%. In 70 random cases, two searches that were at least as thorough as this one differed by over 0.05 eV in five (by up to 1.2 eV, or about 50%), and in a sixth only one of them found a minimum with the molecule whole. So a lower structure is missed in a few per cent or more. In 25 cases, 1.3 to 2 times the area moved the energy by 0.02 eV on average (1%), and 0.19 at most. On ten metallic faces two more held layers moved CO's and O's energies by 0.06 eV on average (2%), and by 0.13 at most."}, "adsorption_energy_eV": {"RPA": -0.2, "r²SCAN+rVV10": -0.39, "rev-vdW-DF2": -0.32, "vdW-DF2": -0.3}, "agreement": "All the methods agree on the sign.", "structure": {"about": "In Å, from the slab's nearest atom, with z along the outward normal.", "cell_ang": [[10.788, 0.0, 0.0], [-5.394, 9.343, 0.0], [0.0, 0.0, 28.0]], "adsorbate": ["C 0.07 2.46 3.05", "C 0.04 0.99 2.74", "O 1.30 0.64 2.16", "H 0.24 3.04 2.14", "H 0.88 2.69 3.75", "H -0.87 2.78 3.50", "H -0.12 0.40 3.65", "H -0.78 0.76 2.04", "H 1.30 -0.31 1.98"], "nearest_atoms_of_the_slab": ["H 0.00 0.00 0.00", "H 2.78 0.01 0.02", "H 1.40 2.41 0.02", "H -1.30 2.36 0.03", "H 0.04 4.71 0.02", "H 1.39 -2.29 0.03", "H -2.66 0.03 0.02", "Ru -1.31 0.81 -1.01", "Ru 0.04 3.15 -1.01", "Ru 1.39 0.81 -1.00", "Ru 0.04 -1.53 -1.01", "Ru 2.74 -1.52 -1.01", "H 2.74 4.70 0.03", "H -1.30 -2.30 0.03", "H 4.08 2.36 0.03"]}, "run_times": ["the RPA on PBEsol's orbitals, in the DFT code, 2 runs (80 to 89 atoms): 182 to 196 s each on one H200.", "the RPA on PBEsol's orbitals, for the free adsorbate, in the DFT code (9 atoms): 27 s on one H100."]}